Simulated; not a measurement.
{"pair": "Nb–I", "atomic_numbers": [41, 53], "series": ["Short-range repulsion between Nb and another atom", "Short-range repulsion between I and another atom"], "about": "The energy of two neutral atoms as they're pushed together, over that of the separate atoms in the same method. It sets how an ion scatters and slows in plasma etching, sputtering and implantation. Each value is that of the lowest electronic state found with the nuclei at rest. A real collision can be too fast to stay in that state, and can eject electrons, and in a solid the neighbours change the last few eV.", "method": "All-electron calculations in PySCF, spin-unrestricted, with scalar relativity (spin-free X2C), Gaussian nuclei, density fitting and no spin–orbit coupling. The basis is Dyall's uncontracted all-electron triple-zeta one, to which we added even-tempered diffuse functions, and d and f functions in its gaps. It has no counterpoise correction. Of the functionals, r²SCAN is the main one, and only ωB97M-V has a term for dispersion.", "search": "At each distance r²SCAN searched the spins and the numbers of filled σ, π, δ and φ orbitals, in the like double-zeta basis, with real orbitals and the symmetry C2v. It moved one electron at a time, tried the neighbouring distances' configurations and orbitals, and tried opposite spins on the two atoms. The other methods ranked up to twelve of its configurations within 2 eV of its lowest, in that basis. Its own lowest few and each of theirs were then run in the triple-zeta basis, where each method gives its lowest. They all start from r²SCAN's orbitals, so they can miss a state that it puts higher or lacks, as where Hartree–Fock would part the two spins further, or slide into another of the same symmetry. No solution's stability was tested, so one may be a saddle point, and too high. For each free atom, up to eight within 2 eV were run in every method. A d-block atom was also run from every high-spin filling of its s and d orbitals, and of their hybrids. Under about 100 eV, Hartree–Fock then made a like search of its own for the pair, and gives the lower of its two results. MP2 and CCSD(T) weren't run on that search's states.", "correlated_methods": "CCSD(T) is unrestricted MP2 in the triple-zeta basis, plus the difference between CCSD(T) and MP2 in the double-zeta one, without its highest empty orbitals. For the pair it's the lowest over the configurations that are lowest in r²SCAN, ωB97M-V or MP2. A run with an amplitude over 0.6 has broken down, and isn't counted, for the pair or for an atom. CCSD(T) also needs the same Hartree–Fock determinant in both bases. So under 100 eV it isn't given where a jump in the difference between their MP2 correlation energies suggests otherwise, as at about 0.2% of points. MP2 and CCSD(T) correlate the outer 30 of the 94 electrons, and are given only at distances where a gap still lies between those and the rest. In MP2 tests of four heavy pairs that freeze shallow shells, that raised the repulsion by up to 4% at 20 to 110 eV, and by up to 16% at a few eV.", "formulas": "ZBL, Kr–C and Molière aren't calculations of this pair. They're the general screened Coulomb formulas that simulators of sputtering and implantation use, with the last two on Firsov's screening length, as in SDTrimSP's manual (Mutzke et al., report IPP 2019-02).", "numerical_checks": "A sample of 89 pairs was searched again, about twice as widely. Atoms with open d shells are the hardest to search, and there is one such atom in 39 of those pairs, and two in 14. Of the sample's 1845 distances, the second search was over 0.05 eV lower at 5 (at worst by 0.08 eV, for Mg–La at 2.2 Å, or 4% of its energy of 2.11 eV), and the first at 4 (at worst by 0.12 eV, for Br–Zr at 2 Å, or 7.1% of its energy of -1.67 eV). At 24 test geometries of 12 pairs, a much finer grid, exact integrals on the same density, and dropping fewer nearly dependent functions each moved r²SCAN's repulsion by at most 0.004 eV, and at most 0.7%.", "lab_check": "This sort of pair hasn't been checked against measurements, which we have only for pairs of noble gases. Pairs of noble gases missed our check against 26 curves of 14 pairs, which were fitted to the scattering of fast beams between 1954 and 1974, and mostly come from one review (Leonas, Sov. Phys. Usp. 15, 266 (1973)). At the middles of those curves, from 0.4 to 78 eV, r²SCAN's closest approach is off by a mean 5.4% (the mark was 5%, the signed mean is +3.7% and the worst 13%), CCSD(T)'s by 5.4% and the ZBL formula's by 9.7%. In its changes between pairs, of a mean 0.61 Å, r²SCAN is off by 21% (the mark was a third), with the right sign in 219 of the 222 over 0.1 Å.", "free_atoms_in_r²SCAN": {"Nb": {"spin": 5, "highest_filled_level_eV": -3.62}, "I": {"spin": 1, "highest_filled_level_eV": -7.0}}, "energies_eV": [{"distance_Å": 0.35, "r²SCAN": 8441.1, "LDA": 8416.0, "PBE0": 8435.7, "ωB97M-V": 8440.9, "Hartree–Fock": 8459.2, "MP2": 8450.9, "CCSD(T)": 8452.7, "ZBL": 8557.6, "Kr–C": 7997.5, "Molière": 8972.6}, {"distance_Å": 0.4, "r²SCAN": 5795.5, "LDA": 5774.5, "PBE0": 5791.5, "ωB97M-V": 5795.5, "Hartree–Fock": 5812.2, "MP2": 5803.9, "CCSD(T)": 5805.4, "ZBL": 5914.3, "Kr–C": 5496.9, "Molière": 6447.3}, {"distance_Å": 0.45, "r²SCAN": 4163.4, "LDA": 4145.5, "PBE0": 4160.7, "ωB97M-V": 4164.0, "Hartree–Fock": 4180.5, "MP2": 4171.9, "CCSD(T)": 4173.1, "ZBL": 4202.5, "Kr–C": 3878.4, "Molière": 4733.4}, {"distance_Å": 0.5, "r²SCAN": 3098.7, "LDA": 3084.6, "PBE0": 3096.7, "ωB97M-V": 3099.7, "Hartree–Fock": 3112.5, "MP2": 3105.3, "CCSD(T)": 3106.8, "ZBL": 3054.0, "Kr–C": 2796.6, "Molière": 3530.5}, {"distance_Å": 0.6, "r²SCAN": 1788.4, "LDA": 1776.4, "PBE0": 1786.9, "ωB97M-V": 1789.3, "Hartree–Fock": 1803.1, "MP2": 1792.8, "CCSD(T)": 1794.8, "ZBL": 1699.8, "Kr–C": 1531.8, "Molière": 2031.0}, {"distance_Å": 0.7, "r²SCAN": 1041.2, "LDA": 1031.1, "PBE0": 1039.6, "ωB97M-V": 1041.4, "Hartree–Fock": 1052.9, "MP2": 1042.6, "CCSD(T)": 1044.6, "ZBL": 997.2, "Kr–C": 884.7, "Molière": 1205.1}, {"distance_Å": 0.8, "r²SCAN": 626.7, "LDA": 619.0, "PBE0": 625.6, "ωB97M-V": 626.8, "Hartree–Fock": 635.9, "MP2": 626.9, "CCSD(T)": 628.7, "ZBL": 608.3, "Kr–C": 531.0, "Molière": 730.7}, {"distance_Å": 0.9, "r²SCAN": 399.4, "LDA": 393.2, "PBE0": 398.6, "ωB97M-V": 399.5, "Hartree–Fock": 407.2, "MP2": 399.0, "CCSD(T)": 400.6, "ZBL": 382.7, "Kr–C": 327.9, "Molière": 450.2}, {"distance_Å": 1.0, "r²SCAN": 264.7, "LDA": 259.6, "PBE0": 264.2, "ωB97M-V": 265.0, "Hartree–Fock": 271.9, "MP2": 264.3, "CCSD(T)": 265.8, "ZBL": 247.0, "Kr–C": 206.7, "Molière": 280.9}, {"distance_Å": 1.1, "r²SCAN": 178.7, "LDA": 174.0, "PBE0": 178.2, "ωB97M-V": 178.8, "Hartree–Fock": 185.5, "MP2": 177.8, "CCSD(T)": 179.4, "ZBL": 163.1, "Kr–C": 132.4, "Molière": 177.0}, {"distance_Å": 1.2, "r²SCAN": 121.5, "LDA": 116.9, "PBE0": 121.0, "ωB97M-V": 121.5, "Hartree–Fock": 127.9, "MP2": 119.9, "CCSD(T)": 121.6, "ZBL": 109.8, "Kr–C": 85.84, "Molière": 112.5}, {"distance_Å": 1.3, "r²SCAN": 83.25, "LDA": 79.21, "PBE0": 82.82, "ωB97M-V": 83.27, "Hartree–Fock": 88.55, "MP2": 81.41, "CCSD(T)": 83.14, "ZBL": 75.3, "Kr–C": 56.18, "Molière": 72.0}, {"distance_Å": 1.4, "r²SCAN": 56.72, "LDA": 53.55, "PBE0": 56.5, "ωB97M-V": 57.0, "Hartree–Fock": 60.65, "MP2": 55.57, "CCSD(T)": 56.81, "ZBL": 52.49, "Kr–C": 37.04, "Molière": 46.35}, {"distance_Å": 1.5, "r²SCAN": 37.8, "LDA": 34.81, "PBE0": 37.48, "ωB97M-V": 37.72, "Hartree–Fock": 42.01, "MP2": 36.56, "CCSD(T)": 37.6, "ZBL": 37.15, "Kr–C": 24.57, "Molière": 29.99}, {"distance_Å": 1.6, "r²SCAN": 24.58, "LDA": 21.92, "PBE0": 24.3, "ωB97M-V": 24.42, "Hartree–Fock": 28.69, "MP2": 23.36, "CCSD(T)": 24.26, "ZBL": 26.66, "Kr–C": 16.39, "Molière": 19.49}, {"distance_Å": 1.8, "r²SCAN": 9.344, "LDA": 7.212, "PBE0": 9.183, "ωB97M-V": 9.12, "Hartree–Fock": 12.41, "MP2": 8.271, "CCSD(T)": 8.913, "ZBL": 14.22, "Kr–C": 7.377, "Molière": 8.328}, {"distance_Å": 2.0, "r²SCAN": 1.905, "LDA": 0.515, "PBE0": 1.858, "ωB97M-V": 2.01, "Hartree–Fock": 4.336, "MP2": 1.342, "CCSD(T)": 1.84, "ZBL": 7.89, "Kr–C": 3.365, "Molière": 3.602}, {"distance_Å": 2.2, "r²SCAN": -1.539, "LDA": -2.624, "PBE0": -1.546, "ωB97M-V": -1.425, "Hartree–Fock": 0.374, "MP2": -1.924, "CCSD(T)": -1.595, "ZBL": 4.512, "Kr–C": 1.551, "Molière": 1.574}, {"distance_Å": 2.4, "r²SCAN": -2.968, "LDA": -3.818, "PBE0": -2.947, "ωB97M-V": -2.888, "Hartree–Fock": -1.456, "MP2": -3.208, "CCSD(T)": -3.007, "ZBL": 2.641, "Kr–C": 0.721, "Molière": 0.693}], "closest_approach": {"about": "The turning point of a head-on collision with that energy in the centre-of-mass frame, by interpolating each method's energies.", "values": [{"energy_eV": 1, "distance_Å": {"r²SCAN": 2.039, "LDA": 1.979, "PBE0": 2.038, "ωB97M-V": 2.045, "Hartree–Fock": 2.156, "MP2": 2.015, "CCSD(T)": 2.037, "ZBL": 2.779, "Kr–C": 2.314, "Molière": 2.31}, "formulas'_errors_in_%_of_r²SCAN's_distance": {"ZBL": 36.3, "Kr–C": 13.5, "Molière": 13.3}, "of_the_methods_but_Hartree–Fock": {"spread_in_%_of_r²SCAN's_distance": 3.2, "against_ZBL": "all stop the atoms closer together"}}, {"energy_eV": 3, "distance_Å": {"r²SCAN": 1.959, "LDA": 1.907, "PBE0": 1.957, "ωB97M-V": 1.961, "Hartree–Fock": 2.052, "MP2": 1.936, "CCSD(T)": 1.955, "ZBL": 2.352, "Kr–C": 2.03, "Molière": 2.044}, "formulas'_errors_in_%_of_r²SCAN's_distance": {"ZBL": 20.1, "Kr–C": 3.6, "Molière": 4.3}, "of_the_methods_but_Hartree–Fock": {"spread_in_%_of_r²SCAN's_distance": 2.8, "against_ZBL": "all stop the atoms closer together"}}, {"energy_eV": 10, "distance_Å": {"r²SCAN": 1.788, "LDA": 1.748, "PBE0": 1.784, "ωB97M-V": 1.783, "Hartree–Fock": 1.847, "MP2": 1.767, "CCSD(T)": 1.779, "ZBL": 1.918, "Kr–C": 1.723, "Molière": 1.757}, "formulas'_errors_in_%_of_r²SCAN's_distance": {"ZBL": 7.3, "Kr–C": -3.6, "Molière": -1.7}, "of_the_methods_but_Hartree–Fock": {"spread_in_%_of_r²SCAN's_distance": 2.2, "against_ZBL": "all stop the atoms closer together"}}, {"energy_eV": 30, "distance_Å": {"r²SCAN": 1.554, "LDA": 1.533, "PBE0": 1.552, "ωB97M-V": 1.553, "Hartree–Fock": 1.589, "MP2": 1.545, "CCSD(T)": 1.552, "ZBL": 1.564, "Kr–C": 1.451, "Molière": 1.5}, "formulas'_errors_in_%_of_r²SCAN's_distance": {"ZBL": 0.6, "Kr–C": -6.6, "Molière": -3.5}, "of_the_methods_but_Hartree–Fock": {"spread_in_%_of_r²SCAN's_distance": 1.4, "against_ZBL": "all stop the atoms closer together"}}, {"energy_eV": 100, "distance_Å": {"r²SCAN": 1.251, "LDA": 1.24, "PBE0": 1.25, "ωB97M-V": 1.251, "Hartree–Fock": 1.267, "MP2": 1.247, "CCSD(T)": 1.251, "ZBL": 1.224, "Kr–C": 1.165, "Molière": 1.226}, "formulas'_errors_in_%_of_r²SCAN's_distance": {"ZBL": -2.2, "Kr–C": -6.9, "Molière": -2.0}, "of_the_methods_but_Hartree–Fock": {"spread_in_%_of_r²SCAN's_distance": 0.9, "against_ZBL": "all stop the atoms farther apart"}}, {"energy_eV": 300, "distance_Å": {"r²SCAN": 0.969, "LDA": 0.964, "PBE0": 0.968, "ωB97M-V": 0.969, "Hartree–Fock": 0.975, "MP2": 0.969, "CCSD(T)": 0.97, "ZBL": 0.955, "Kr–C": 0.919, "Molière": 0.986}, "formulas'_errors_in_%_of_r²SCAN's_distance": {"ZBL": -1.4, "Kr–C": -5.2, "Molière": 1.8}, "of_the_methods_but_Hartree–Fock": {"spread_in_%_of_r²SCAN's_distance": 0.6, "against_ZBL": "all stop the atoms farther apart"}}, {"energy_eV": 1000, "distance_Å": {"r²SCAN": 0.708, "LDA": 0.706, "PBE0": 0.707, "ωB97M-V": 0.708, "Hartree–Fock": 0.71, "MP2": 0.708, "CCSD(T)": 0.708, "ZBL": 0.699, "Kr–C": 0.677, "Molière": 0.737}, "formulas'_errors_in_%_of_r²SCAN's_distance": {"ZBL": -1.2, "Kr–C": -4.3, "Molière": 4.1}, "of_the_methods_but_Hartree–Fock": {"spread_in_%_of_r²SCAN's_distance": 0.4, "against_ZBL": "all stop the atoms farther apart"}}, {"energy_eV": 3000, "distance_Å": {"r²SCAN": 0.506, "LDA": 0.505, "PBE0": 0.506, "ωB97M-V": 0.506, "Hartree–Fock": 0.506, "MP2": 0.506, "CCSD(T)": 0.506, "ZBL": 0.503, "Kr–C": 0.489, "Molière": 0.529}, "formulas'_errors_in_%_of_r²SCAN's_distance": {"ZBL": -0.5, "Kr–C": -3.3, "Molière": 4.6}, "of_the_methods_but_Hartree–Fock": {"spread_in_%_of_r²SCAN's_distance": 0.3, "against_ZBL": "all stop the atoms farther apart"}}]}, "momentum_transfer_cross_section": {"about": "The classical scattering integral of 1 − cos θ over the impact area, at that energy in the centre-of-mass frame, by our own quadrature. A calculated curve counts only where it's positive, so the pair's attraction is left out. The nuclear stopping is the energy that the moving atom loses to one at rest, integrated over the impact area, and so is that area times half its loss in a head-on collision. It's for the elements' mean masses, and leaves out electronic stopping.", "values": [{"energy_eV": 100, "area_Å²": {"r²SCAN": 5.73, "LDA": 5.62, "PBE0": 5.72, "ωB97M-V": 5.73, "Hartree–Fock": 5.87, "MP2": 5.68, "CCSD(T)": 5.73, "ZBL": 5.45, "Kr–C": 4.87, "Molière": 5.33}, "formulas'_errors_in_%_of_r²SCAN's_area": {"ZBL": -4.9, "Kr–C": -15.0, "Molière": -7.0}, "nuclear_stopping": {"Nb on I": {"energy_in_the_laboratory_eV": 173, "eV_Å²": {"r²SCAN": 484.0, "ZBL": 460.0}}, "I on Nb": {"energy_in_the_laboratory_eV": 237, "eV_Å²": {"r²SCAN": 662.0, "ZBL": 629.0}}}}, {"energy_eV": 300, "area_Å²": {"r²SCAN": 3.56, "LDA": 3.52, "PBE0": 3.55, "ωB97M-V": 3.56, "Hartree–Fock": 3.61, "MP2": 3.55, "CCSD(T)": 3.56, "ZBL": 3.38, "Kr–C": 3.12, "Molière": 3.54}, "formulas'_errors_in_%_of_r²SCAN's_area": {"ZBL": -4.9, "Kr–C": -12.3, "Molière": -0.5}, "nuclear_stopping": {"Nb on I": {"energy_in_the_laboratory_eV": 520, "eV_Å²": {"r²SCAN": 902.0, "ZBL": 858.0}}, "I on Nb": {"energy_in_the_laboratory_eV": 710, "eV_Å²": {"r²SCAN": 1230.0, "ZBL": 1170.0}}}}, {"energy_eV": 1000, "area_Å²": {"r²SCAN": 1.92, "LDA": 1.91, "PBE0": 1.92, "ωB97M-V": 1.92, "Hartree–Fock": 1.93, "MP2": 1.92, "CCSD(T)": 1.92, "ZBL": 1.88, "Kr–C": 1.76, "Molière": 2.06}, "formulas'_errors_in_%_of_r²SCAN's_area": {"ZBL": -2.3, "Kr–C": -8.6, "Molière": 7.5}, "nuclear_stopping": {"Nb on I": {"energy_in_the_laboratory_eV": 1732, "eV_Å²": {"r²SCAN": 1620.0, "ZBL": 1590.0}}, "I on Nb": {"energy_in_the_laboratory_eV": 2366, "eV_Å²": {"r²SCAN": 2220.0, "ZBL": 2170.0}}}}, {"energy_eV": 3000, "area_Å²": {"r²SCAN": 1.03, "LDA": 1.03, "PBE0": 1.03, "ωB97M-V": 1.04, "Hartree–Fock": 1.04, "MP2": 1.04, "CCSD(T)": 1.04, "ZBL": 1.01, "Kr–C": 0.952, "Molière": 1.13}, "formulas'_errors_in_%_of_r²SCAN's_area": {"ZBL": -2.5, "Kr–C": -8.1, "Molière": 8.9}, "nuclear_stopping": {"Nb on I": {"energy_in_the_laboratory_eV": 5196, "eV_Å²": {"r²SCAN": 2620.0, "ZBL": 2560.0}}, "I on Nb": {"energy_in_the_laboratory_eV": 7098, "eV_Å²": {"r²SCAN": 3580.0, "ZBL": 3500.0}}}}]}, "electronic_states": {"about": "In r²SCAN. The screening is the energy as a share of the bare nuclei's repulsion. The spin is the excess of electrons with one spin over those with the other, or 2S. Where S² is well over S(S + 1), the determinant mixes several spin states, and its spin needn't be the true ground state's. Other methods' spins are given where their lowest configuration's differs. A dipole is positive if the second atom's end is. The next configuration's energy is over the lowest's, and is given only where one that was run lies within 1 eV. It has to differ in its numbers of σ, π, δ or φ electrons, or of doubly filled orbitals.", "values": [{"distance_Å": 0.35, "screening": 0.0944, "electrons": "36 σ, 38 π, 16 δ, 4 φ", "spin": 2, "S²": 2.01, "highest_filled_level_eV": -5.2, "dipole_D": -1.34, "starts_tried": 11}, {"distance_Å": 0.4, "screening": 0.0741, "electrons": "36 σ, 38 π, 16 δ, 4 φ", "spin": 2, "S²": 2.01, "highest_filled_level_eV": -4.48, "dipole_D": -2.73, "starts_tried": 11}, {"distance_Å": 0.45, "screening": 0.0599, "electrons": "36 σ, 38 π, 16 δ, 4 φ", "spin": 2, "S²": 2.04, "highest_filled_level_eV": -4.58, "dipole_D": -3.49, "starts_tried": 23}, {"distance_Å": 0.5, "screening": 0.0495, "electrons": "36 σ, 38 π, 17 δ, 3 φ", "spin": 6, "S²": 12.02, "highest_filled_level_eV": -3.75, "dipole_D": -3.78, "next_configuration_eV": 0.24, "starts_tried": 23}, {"distance_Å": 0.6, "screening": 0.0343, "electrons": "36 σ, 40 π, 18 δ", "spin": 0, "S²": 1.03, "highest_filled_level_eV": -2.62, "dipole_D": -3.91, "spin_in_other_methods": {"LDA": 2, "PBE0": 2, "Hartree–Fock": 2, "MP2": 2, "CCSD(T)": 2}, "next_configuration_eV": 0.16, "starts_tried": 22}, {"distance_Å": 0.7, "screening": 0.0233, "electrons": "38 σ, 40 π, 16 δ", "spin": 0, "S²": 0.0, "highest_filled_level_eV": -3.75, "dipole_D": 2.36, "starts_tried": 13}, {"distance_Å": 0.8, "screening": 0.016, "electrons": "38 σ, 40 π, 16 δ", "spin": 0, "S²": 0.0, "highest_filled_level_eV": -3.8, "dipole_D": 2.33, "starts_tried": 10}, {"distance_Å": 0.9, "screening": 0.0115, "electrons": "38 σ, 40 π, 16 δ", "spin": 0, "S²": 0.0, "highest_filled_level_eV": -3.78, "dipole_D": 3.06, "next_configuration_eV": 0.19, "starts_tried": 11}, {"distance_Å": 1.0, "screening": 0.00846, "electrons": "37 σ, 41 π, 16 δ", "spin": 2, "S²": 2.01, "highest_filled_level_eV": -3.53, "dipole_D": 2.27, "spin_in_other_methods": {"MP2": 0, "CCSD(T)": 0}, "next_configuration_eV": 0.55, "starts_tried": 12}, {"distance_Å": 1.1, "screening": 0.00628, "electrons": "37 σ, 41 π, 16 δ", "spin": 2, "S²": 2.01, "highest_filled_level_eV": -3.62, "dipole_D": 1.91, "spin_in_other_methods": {"LDA": 0, "MP2": 0, "CCSD(T)": 0}, "next_configuration_eV": 0.36, "starts_tried": 20}, {"distance_Å": 1.2, "screening": 0.00466, "electrons": "38 σ, 40 π, 16 δ", "spin": 0, "S²": 0.0, "highest_filled_level_eV": -3.84, "dipole_D": 1.75, "spin_in_other_methods": {"Hartree–Fock": 4}, "next_configuration_eV": 0.16, "starts_tried": 20}, {"distance_Å": 1.3, "screening": 0.00346, "electrons": "38 σ, 40 π, 16 δ", "spin": 0, "S²": 0.0, "highest_filled_level_eV": -3.79, "dipole_D": 1.11, "spin_in_other_methods": {"Hartree–Fock": 6}, "next_configuration_eV": 0.24, "starts_tried": 22}, {"distance_Å": 1.4, "screening": 0.00254, "electrons": "39 σ, 40 π, 15 δ", "spin": 2, "S²": 2.01, "highest_filled_level_eV": -3.84, "dipole_D": 0.7, "spin_in_other_methods": {"Hartree–Fock": 6}, "next_configuration_eV": 0.09, "starts_tried": 29}, {"distance_Å": 1.5, "screening": 0.00181, "electrons": "40 σ, 40 π, 14 δ", "spin": 0, "S²": 1.01, "highest_filled_level_eV": -4.48, "dipole_D": -0.45, "spin_in_other_methods": {"LDA": 2, "PBE0": 2, "Hartree–Fock": 6, "MP2": 2, "CCSD(T)": 2}, "next_configuration_eV": 0.32, "starts_tried": 23}, {"distance_Å": 1.6, "screening": 0.00126, "electrons": "40 σ, 40 π, 14 δ", "spin": 0, "S²": 1.01, "highest_filled_level_eV": -4.28, "dipole_D": -0.76, "spin_in_other_methods": {"LDA": 2, "PBE0": 2, "Hartree–Fock": 4, "MP2": 2, "CCSD(T)": 2}, "next_configuration_eV": 0.28, "starts_tried": 22}, {"distance_Å": 1.8, "screening": 0.000538, "electrons": "39 σ, 41 π, 14 δ", "spin": 4, "S²": 6.02, "highest_filled_level_eV": -3.34, "dipole_D": -1.24, "spin_in_other_methods": {"LDA": 2, "PBE0": 2, "MP2": 2, "CCSD(T)": 2}, "next_configuration_eV": 0.05, "starts_tried": 26}, {"distance_Å": 2.0, "screening": 0.000122, "electrons": "39 σ, 41 π, 14 δ", "spin": 4, "S²": 6.02, "highest_filled_level_eV": -3.5, "dipole_D": -1.57, "next_configuration_eV": 0.46, "starts_tried": 18}, {"distance_Å": 2.2, "screening": -0.000108, "electrons": "39 σ, 41 π, 14 δ", "spin": 4, "S²": 6.02, "highest_filled_level_eV": -3.78, "dipole_D": -2.04, "next_configuration_eV": 0.37, "starts_tried": 23}, {"distance_Å": 2.4, "screening": -0.000228, "electrons": "39 σ, 41 π, 14 δ", "spin": 4, "S²": 6.02, "highest_filled_level_eV": -4.11, "dipole_D": -2.67, "next_configuration_eV": 0.25, "starts_tried": 23}]}, "convergence_with_the_basis": [{"distance_Å": 0.5, "r²SCAN_eV": {"double_zeta": 3127.3, "triple_zeta": 3098.7, "quadruple_zeta": 3084.1}, "triple_over_quadruple_in_%": 0.5}, {"distance_Å": 1.0, "r²SCAN_eV": {"double_zeta": 267.5, "triple_zeta": 264.7, "quadruple_zeta": 263.2}, "triple_over_quadruple_in_%": 0.6}, {"distance_Å": 1.6, "r²SCAN_eV": {"double_zeta": 24.94, "triple_zeta": 24.58, "quadruple_zeta": 24.42}, "triple_over_quadruple_in_%": 0.7}, {"distance_Å": 2.0, "r²SCAN_eV": {"double_zeta": 1.959, "triple_zeta": 1.905, "quadruple_zeta": 1.882}, "triple_over_quadruple_in_%": 1.2}], "against_VASP": {"about": "How close VASP's PAW files can come. These are other runs than those above: r²SCAN without spin and with Fermi smearing of 0.3 eV, for the pair and its atoms, so that both codes treat spin and occupations alike. The values are free energies. VASP had its PBE-made files, a cubic box of 11 Å and the stated cutoff. Its error is against PySCF with all electrons, and includes those of its frozen cores, its overlapping spheres, its cutoff and its box, and that of PySCF's basis. The box's reached 3.5% in tests with Cs, at 3 eV. VASP's error is given as a percentage only where the all-electron repulsion is over 3 eV. A null is a run that didn't converge or finish, as VASP's may not where its spheres overlap far.", "values": [{"distance_Å": 1.0, "all_electrons_eV": 262.9, "VASP_eV": {"Nb_pv and I at 400 eV": 108.3, "Nb_sv and I at 400 eV": 166.2, "Nb_sv_GW and I_sv_GW at 900 eV": 277.3}, "error_in_%": {"Nb_pv and I at 400 eV": -58.8, "Nb_sv and I at 400 eV": -36.8, "Nb_sv_GW and I_sv_GW at 900 eV": 5.5}}, {"distance_Å": 1.1, "all_electrons_eV": 176.9, "VASP_eV": {"Nb_pv and I at 400 eV": 81.11, "Nb_sv and I at 400 eV": 122.8, "Nb_sv_GW and I_sv_GW at 900 eV": 181.6}, "error_in_%": {"Nb_pv and I at 400 eV": -54.2, "Nb_sv and I at 400 eV": -30.6, "Nb_sv_GW and I_sv_GW at 900 eV": 2.6}}, {"distance_Å": 1.2, "all_electrons_eV": 119.6, "VASP_eV": {"Nb_pv and I at 400 eV": 62.71, "Nb_sv and I at 400 eV": 91.56, "Nb_sv_GW and I_sv_GW at 900 eV": 121.2}, "error_in_%": {"Nb_pv and I at 400 eV": -47.6, "Nb_sv and I at 400 eV": -23.5, "Nb_sv_GW and I_sv_GW at 900 eV": 1.4}}, {"distance_Å": 1.3, "all_electrons_eV": 81.32, "VASP_eV": {"Nb_pv and I at 400 eV": 49.56, "Nb_sv and I at 400 eV": 67.65, "Nb_sv_GW and I_sv_GW at 900 eV": 82.13}, "error_in_%": {"Nb_pv and I at 400 eV": -39.1, "Nb_sv and I at 400 eV": -16.8, "Nb_sv_GW and I_sv_GW at 900 eV": 1.0}}, {"distance_Å": 1.4, "all_electrons_eV": 55.22, "VASP_eV": {"Nb_pv and I at 400 eV": 39.34, "Nb_sv and I at 400 eV": 48.75, "Nb_sv_GW and I_sv_GW at 900 eV": 55.57}, "error_in_%": {"Nb_pv and I at 400 eV": -28.8, "Nb_sv and I at 400 eV": -11.7, "Nb_sv_GW and I_sv_GW at 900 eV": 0.6}}, {"distance_Å": 1.5, "all_electrons_eV": 36.46, "VASP_eV": {"Nb_pv and I at 400 eV": 29.82, "Nb_sv and I at 400 eV": 33.69, "Nb_sv_GW and I_sv_GW at 900 eV": 36.53}, "error_in_%": {"Nb_pv and I at 400 eV": -18.2, "Nb_sv and I at 400 eV": -7.6, "Nb_sv_GW and I_sv_GW at 900 eV": 0.2}}, {"distance_Å": 1.6, "all_electrons_eV": 23.26, "VASP_eV": {"Nb_pv and I at 400 eV": 21.0, "Nb_sv and I at 400 eV": 22.13, "Nb_sv_GW and I_sv_GW at 900 eV": 23.21}, "error_in_%": {"Nb_pv and I at 400 eV": -9.8, "Nb_sv and I at 400 eV": -4.9, "Nb_sv_GW and I_sv_GW at 900 eV": -0.2}}, {"distance_Å": 1.8, "all_electrons_eV": 8.009, "VASP_eV": {"Nb_pv and I at 400 eV": 8.06, "Nb_sv and I at 400 eV": 7.723, "Nb_sv_GW and I_sv_GW at 900 eV": 7.937}, "error_in_%": {"Nb_pv and I at 400 eV": 0.6, "Nb_sv and I at 400 eV": -3.6, "Nb_sv_GW and I_sv_GW at 900 eV": -0.9}}, {"distance_Å": 2.0, "all_electrons_eV": 0.91, "VASP_eV": {"Nb_pv and I at 400 eV": 1.044, "Nb_sv and I at 400 eV": 0.78, "Nb_sv_GW and I_sv_GW at 900 eV": 0.871}}, {"distance_Å": 2.2, "all_electrons_eV": -2.216, "VASP_eV": {"Nb_pv and I at 400 eV": -2.159, "Nb_sv and I at 400 eV": -2.281, "Nb_sv_GW and I_sv_GW at 900 eV": -2.236}}, {"distance_Å": 2.4, "all_electrons_eV": -3.392, "VASP_eV": {"Nb_pv and I at 400 eV": -3.363, "Nb_sv and I at 400 eV": -3.426, "Nb_sv_GW and I_sv_GW at 900 eV": -3.404}}]}, "run_times": ["a free atom's levels in PySCF, in r²SCAN and then Hartree–Fock, to choose its frozen core, 2 runs (1 atoms): 10 to 13 s each on 16 vCPUs (AMD EPYC).", "all-electron runs of a free atom in PySCF: a search of its configurations in r²SCAN, and then LDA, PBE0, ωB97M-V, Hartree–Fock, MP2 and CCSD(T), 2 runs (1 atoms): 57 to 170 s each on 16 vCPUs (AMD EPYC).", "all-electron runs of the pair at each distance in PySCF: a search of its configurations in r²SCAN, and then LDA, PBE0, ωB97M-V, Hartree–Fock, MP2 and CCSD(T) (2 atoms): 10,526 s on 32 vCPUs (Intel Xeon).", "a search of the pair's configurations, in all-electron Hartree–Fock in PySCF (2 atoms): 3,354 s on 16 vCPUs (Intel Xeon).", "all-electron runs of a free atom in PySCF, from each high-spin filling of its s and d orbitals: r²SCAN, LDA, PBE0, ωB97M-V, Hartree–Fock, MP2 and CCSD(T) (1 atoms): 182 s on 16 vCPUs (AMD EPYC).", "all-electron r²SCAN single points without spin in PySCF, of the pair and its atoms (2 atoms): 229 s on 16 vCPUs (AMD EPYC)."]}